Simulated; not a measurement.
{"formula": "HfVCAs", "space_group": "P6_3mc", "property": "Bader charges", "method": {"name": "r²SCAN, with Bader's analysis of the density", "program": "our DFT code", "known_error": "In our tests on over 100 crystals, our DFT code's and VASP's mean charges of an element differed by 0.01 e in the median, and by about 0.3 e at most, in perchlorates, where our DFT code's match a calculation with all the electrons."}, "notes": ["A Bader charge is not an oxidation state: in a salt it's usually smaller, and in an alloy it also counts how the atoms share the space.", "Our own script averages the atoms' charges, and gives any maximum of the density on a bond between two like atoms of a non-metal or metalloid to those atoms.", "Electrons between the atoms, as in an electride, count as an atom's unless the density has a maximum there.", "The values leave out spin–orbit coupling."], "structure": {"cell": {"a": 3.27, "c": 11.845}, "sites": [["Hf", "2b", "1/3", "2/3", 0], ["V", "2b", "1/3", "2/3", 0.3099], ["C", "2a", 0, 0, 0.3958], ["As", "2b", "1/3", "2/3", 0.6694]], "relaxed_in": "r²SCAN", "starting_structure": "a calculated one from the Open Quantum Materials Database"}, "values": {"mean_charges_e": {"Hf": 1.77, "V": 1.35, "C": -1.98, "As": -1.14}, "mean_basin_volumes_Å3": {"Hf": 12.2, "V": 9.1, "C": 12.9, "As": 20.6}}, "ground_state": {"method": "r²SCAN", "program": "our DFT code", "energy_above_hull_meV_per_atom": 59, "magnetic_order": "none"}, "run_times": {"this_property": ["Our DFT code, r²SCAN single point with Bader charges (8 atoms, 1,125 k-points): 46 s on 4 vCPUs (Intel Xeon)."]}}